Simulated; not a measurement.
{"material": "P6₃/mmc Zr(0001) on P-3m1 TiTe₂(0001)", "family": "joints between two conductors", "design": {"substrate": "TiTe2", "film": "Zr", "fit": 1}, "method": "One abrupt interface between two stoichiometric slabs in vacuum, at 0 K, with the film strained to the substrate. Indices are on the axes of each space group's standard setting. Each crystal was relaxed beforehand in r²SCAN+rVV10 in VASP. The learned potential PET-MAD ranked its faces and endings, and with D3 chose the arrangement, and but for magnetic metals and some other magnets set the film's thinning and inner displacements and each slab's far face, which DFT holds as they are. r²SCAN+rVV10 in our DFT code (PAW, 480 eV, dipole correction) relaxed up to 6 Å on each side of the interface, and the same atoms of each slab alone, for up to three pairs of endings. The values are those of the pair with the highest work of separation less the cost of its two cuts, which is the potential's less what the bare slabs gain in DFT.", "check_against_measurements": {"summary": "The works were compared with published values for 30 pairs. The 6 pairs of solid elements, whose values rest on estimated surface energies, were 0.27 J/m² off (root mean square), but the 24 of a metal on a carbide, nitride or boride, mostly measured as liquid drops and then raised by 28% (the median by which the solid metals' calculated surface energies exceed their liquids' measured surface tensions), were 1.3 J/m² too high on average, and their differences hardly beat predicting none (1.15 against 1.26 J/m²). The work functions of 41 faces, nearly all of elements, were 0.31 eV off, and 0.11 eV too low on average. Works between other compounds, and the distance, are unchecked. About a fifth of the library was added after this comparison: most of its magnets, ordered alloys and semimetals, every crystal of over 24 atoms, and those with Pr, Nd or a noble gas.", "properties": {"work of separation": {"bar": "missed, with an error in a change of 1.18 J/m², against a bar of 0.45 and 1.44 for predicting no change", "least_change_taken_as_resolved": "1.45 J/m²"}, "contact potential": {"bar": "missed, with an error in a change of 0.41 eV, against a bar of 0.30 and 0.82 for predicting no change", "least_change_taken_as_resolved": "0.45 eV"}}}, "warnings": ["Nothing tests how far the two crystals would react in time, or whether this interface could be grown. Other faces, endings or oxygen contents can give very different values."], "substrate": {"formula": "TiTe2", "space_group": "P-3m1", "lattice_lengths_A": [3.782, 3.782, 6.66], "face": "(0001)", "cells_in_the_ending": 1, "outer_planes_before_relaxing": "Te, Ti at 1.7 Å", "on_the_relaxed_bare_face": "each element's outermost atom lies at a depth of 0.0 Å for Te and 1.7 Å for Ti", "bare_work_function_eV": 5.02}, "film": {"formula": "Zr", "space_group": "P6_3/mmc", "lattice_lengths_A": [3.236, 3.236, 5.14], "face": "(0001)", "cells_in_the_ending": 1, "outer_planes_before_relaxing": "Zr, Zr at 2.6 Å", "note": "The lattice lengths are the unstrained crystal's, and the bare levels the strained film's.", "bare_work_function_eV": 4.36}, "fit": "4 cells of Zr(0001) on 3 of TiTe₂(0001), with [2-1-10] along [1-100], in 37.2 Å² and 38 atoms; the film is strained by +1.2% and +1.2% in the plane and −0.7% along its normal", "values": {"work_of_separation_J_per_m2": 1.9, "shortest_distance_across_A": 2.85, "contact_potential_eV": -0.65}, "standard_errors": {}, "definitions": {"work_of_separation_J_per_m2": "The energy to part the interface into two relaxed slabs, with the film still strained.", "shortest_distance_across_A": "The shortest distance between an atom of the substrate and one of the film.", "contact_potential_eV": "The film's work function less the substrate's, on the bare faces that join."}, "search": ["the learned potential PET-MAD, with D3's dispersion, relaxed 32 placings, and has a work of separation of 2.16 J/m² for this one", "TiTe₂ ends, before relaxing and in one cell of its face, in Te, Ti at 1.7 Å", "Zr ends, before relaxing and in one cell of its face, in Zr, Zr at 2.6 Å"], "other_endings": [], "bonding": "shortest distance across 2.85 Å (Zr–Te, the film's atom first); contacts within 1.17 times their covalent radii and 0.7 Å of both atoms' shortest: Zr–Te 18.8 per nm² at 2.85–3.04 Å", "structure": {"cell_A": [[0.0, 6.551, 0.0], [-5.673, -3.276, 0.0], [0.0, 0.0, 35.84]], "symbols": "Te Ti Te Te Ti Te Te Ti Te Te Ti Te Te Ti Te Te Ti Te Zr Zr Zr Zr Zr Zr Zr Zr Zr Zr Zr Zr Zr Zr Zr Zr Zr Zr Zr Zr", "substrate_atoms": 18, "positions_from_the_learned_potential_A": [[-1.9, 1.09, 6.64], [-3.79, -0.01, 8.36], [-3.79, 2.18, 10.06], [-1.9, 1.09, 13.24], [-3.79, -0.0, 14.89], [-3.79, 2.19, 16.69], [-3.79, 4.36, 6.64], [-0.01, 6.54, 8.36], [-0.01, 2.18, 10.06], [-3.78, 4.37, 13.24], [-0.01, 0.01, 14.89], [-5.67, -1.09, 16.59], [-0.01, 4.36, 6.64], [-1.9, 3.26, 8.36], [-1.9, -1.09, 10.06], [-0.0, 4.37, 13.23], [-1.89, 3.27, 14.9], [-1.9, -1.09, 16.71], [-0.03, 2.2, 29.2], [-0.97, 3.84, 26.79], [-0.02, 2.21, 24.19], [-0.95, 3.92, 21.67], [-0.05, 2.21, 19.39], [-0.03, 5.48, 29.2], [-0.97, 0.57, 26.79], [-0.02, 5.49, 24.19], [-1.05, 0.54, 21.67], [-0.01, 5.63, 19.06], [-2.87, 0.56, 29.2], [-3.8, 2.2, 26.79], [-2.86, 0.57, 24.19], [-3.8, 2.19, 21.58], [-2.99, 0.49, 19.06], [-2.87, 3.84, 29.2], [-3.8, -1.07, 26.79], [-2.86, 3.85, 24.19], [-3.75, -1.13, 21.66], [-2.74, 3.75, 19.06]], "relaxed_positions_A": [[-1.9, 1.09, 6.64], [-3.79, -0.01, 8.36], [-3.79, 2.18, 10.06], [-1.91, 1.1, 13.25], [-3.81, -0.03, 14.9], [-3.79, 2.19, 16.74], [-3.79, 4.36, 6.64], [-0.01, 6.54, 8.36], [-0.01, 2.18, 10.06], [-3.79, 4.36, 13.26], [-0.03, 0.02, 14.9], [-5.68, -1.1, 16.61], [-0.01, 4.36, 6.64], [-1.9, 3.26, 8.36], [-1.9, -1.09, 10.06], [-0.0, 4.37, 13.25], [-1.86, 3.27, 14.9], [-1.9, -1.09, 16.76], [-0.03, 2.19, 29.24], [-0.97, 3.83, 26.83], [-0.02, 2.2, 24.23], [-0.96, 3.91, 21.7], [-0.04, 2.2, 19.45], [-0.03, 5.46, 29.24], [-0.97, 0.55, 26.83], [-0.02, 5.47, 24.23], [-1.04, 0.53, 21.7], [0.01, 5.59, 19.11], [-2.87, 0.55, 29.24], [-3.8, 2.19, 26.83], [-2.86, 0.56, 24.23], [-3.8, 2.19, 21.62], [-2.97, 0.52, 19.11], [-2.87, 3.82, 29.24], [-3.8, -1.08, 26.83], [-2.86, 3.84, 24.23], [-3.75, -1.13, 21.7], [-2.76, 3.75, 19.12]], "largest_force_eV_per_A": 0.019}, "run_times": ["structure search with the learned potential PET-MAD and D3 (38 atoms): 70 s on 16 vCPUs (AMD EPYC).", "r²SCAN+rVV10 relaxation of a slab in our DFT code, 2 runs (18 to 38 atoms): 75 to 113 s each on 16 vCPUs (AMD EPYC, Intel Xeon).", "r²SCAN+rVV10 single point of a slab in our DFT code, 2 runs (18 to 38 atoms): 23 to 57 s each on 16 vCPUs (AMD EPYC).", "r²SCAN+rVV10 relaxation of a slab in our DFT code (20 atoms): 65 s on 16 vCPUs (AMD EPYC).", "r²SCAN+rVV10 single point of a slab in our DFT code (20 atoms): 31 s on 16 vCPUs (AMD EPYC)."]}